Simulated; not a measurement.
{"formula": "CdTe", "space_group": "F-43m", "property": "an insulator's gap by GW with its levels iterated, and r²SCAN's screening held", "method": {"name": "evGW₀, starting from the crystal as relaxed in r²SCAN+rVV10", "program": "VASP 6.6.1; our DFT code", "as_run": ["evGW₀, by VASP on top of our DFT code's G₀W₀, on the structure that r²SCAN+rVV10 relaxed in our DFT code, without spin–orbit coupling or phonons. The levels in G are iterated, while the orbitals and the screening stay r²SCAN's."], "by_quantity": ["band gap, least direct gap: evGW₀"], "in_general": "The quasiparticle levels are put back into the Green's function until they reproduce themselves, while the orbitals and the screening stay r²SCAN's. That suits s and p semiconductors, and fails where r²SCAN's bands are poor. Spin–orbit coupling and phonons are left out. On nine simple solids it missed measured gaps, with phonons' effect removed, by 0.1 eV on average and 0.4 at worst. Our DFT code calculates the first step and VASP the further cycles. Our own scripts extrapolate the first step in plane waves and k-points, add the cycles' change, and interpolate onto denser bands."}, "notes": ["evGW₀, by VASP on top of our DFT code's G₀W₀, on the structure that r²SCAN+rVV10 relaxed in our DFT code, without spin–orbit coupling or phonons. The levels in G are iterated, while the orbitals and the screening stay r²SCAN's.", "Convergence: the first step is our DFT code's, extrapolated in its k-mesh and basis. What the cycles add to it is VASP's, on 27 k-points with the screening cut off at 100 eV. The numerical error is about ±0.10 eV, its largest part from the first step's extrapolations.", "Spin–orbit coupling on Te can narrow the gap by tenths of an eV or more where its p or d states form a band edge, above all a degenerate one."], "values": {"band_gap_by_evGW₀_in_eV": 1.89, "least_direct_gap_by_evGW₀_in_eV": 1.89}, "structure": {"cell": {"a": 6.52}, "sites": [["Cd", "4a", 0, 0, 0], ["Te", "4c", 0.25, 0.25, 0.25]], "relaxed_in": "r²SCAN+rVV10", "starting_structure": "a measured one from the Crystallography Open Database"}, "notes_on_the_results": {"notes": ["Band gap by evGW₀: 1.89 eV, direct, at Γ.", "Between the two edge states r²SCAN gives a gap of 1.22 eV, one step of GW from it gives 1.80 and evGW₀ gives 1.89.", "One step keeps only the share Z of the correction, 0.77 at the top and 0.79 at the bottom, and iterating the levels restores part of the rest."], "on_the_method": {"caveats": ["The numerical error is about ±0.10 eV, its largest part from the first step's extrapolations."], "uncertainty_of_the_calculation": {"band gap": "0.1 eV"}}}, "run_times": {"this_calculation": ["Our DFT code, G₀W₀@r²SCAN quasiparticle energies with their ground state, 5 runs (2 atoms): from 3 s (2×2×2 k-mesh, 175 bands, 100 eV screening cutoff) to 2.6 min (2×2×2 k-mesh, 1,277 bands, 400 eV screening cutoff) on 4 vCPUs (Intel Xeon), summing to 4.0 min.", "Our DFT code, G₀W₀@r²SCAN quasiparticle energies with their ground state (2 atoms, 2×2×2 k-mesh, 2,331 bands, 600 eV screening cutoff): 3.6 min on 16 vCPUs (Intel Xeon).", "Our DFT code, r²SCAN+rVV10 single point with band energies, 2 runs (2 atoms, 5×5×5 k-mesh): 2 s (bands at 13 k-points) and 3 s (bands at 3 k-points) on 4 vCPUs."]}}